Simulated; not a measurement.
{"formula": "BaTa2O6", "space_group": "Pbam", "property": "electronic permittivity and Born charges", "method": {"name": "HSE06 perturbation theory, with the ions held, on the structure from r²SCAN", "program": "dft", "known_error": "In our tests of HSE06 on 19 crystals without moments, the electronic permittivity was typically 2% from the measured one, and at worst 35% too low."}, "notes": ["The indices and the reflectance, at normal incidence, hold well below the gap and above the vibrations, and the polarisability is by Clausius and Mossotti's relation. A single permittivity is a mean over directions, and the single index and the reflectance follow from the mean electronic permittivity. The principal indices are listed lowest first, and the birefringence is their spread.", "Tensors have x along a and y in the plane of a and b, and a Born tensor is that of the atom at its site's listed position, with a row for each direction of the field. An element's sites are numbered in the structure's order.", "The structure's stability wasn't tested in HSE06.", "The values leave out spin–orbit coupling.", "The remaining notes are on the crystal's structure and ground state.", "In a wide-gap oxide of Ti, V, Nb, Ta, Mo or W, the gap in r²SCAN is typically 0 to 15% below the measured edge of absorption, by our tests."], "structure": {"cell": {"a": 6.096, "b": 10.451, "c": 3.916}, "sites": [["Ba", "2a", 0, 0, 0], ["Ta", "4h", 0.0513, 0.3503, 0.5], ["O", "4g", 0.086, 0.3474, 0], ["O", "4h", 0.1186, 0.8026, 0.5], ["O", "4h", 0.196, 0.5359, 0.5]], "relaxed_in": "r²SCAN", "starting_structure": "a guess, made by putting other elements into another crystal's structure, and relaxing or resizing it with learned potentials"}, "values": {"electronic_permittivity": 4.24, "refractive_index": 2.06, "principal_refractive_indices": [1.996, 2.02, 2.154], "birefringence": 0.158, "reflectance_below_the_gap": 0.12, "electronic_polarisability_Å3_per_formula_unit": 15.4, "electronic_permittivity_tensor": [[3.99, 0, 0], [0, 4.08, 0], [0, 0, 4.64]], "born_charges_e": [{"site": "Ba", "mean": 2.94, "tensor": [[3.29, -0.29, 0], [-0.26, 2.64, 0], [0, 0, 2.87]]}, {"site": "Ta", "mean": 6.83, "tensor": [[5.74, 0.41, 0], [-0.67, 6.56, 0], [0, 0, 8.18]]}, {"site": "O1", "mean": -3.02, "tensor": [[-1.4, -0.14, 0], [0.06, -1.34, 0], [0, 0, -6.31]]}, {"site": "O2", "mean": -2.73, "tensor": [[-3.35, -1.53, 0], [-1.84, -3.21, 0], [0, 0, -1.63]]}, {"site": "O3", "mean": -2.55, "tensor": [[-2.63, 0.4, 0], [0.79, -3.33, 0], [0, 0, -1.68]]}]}, "ground_state": {"method": "r²SCAN", "program": "dft", "energy_above_hull_meV_per_atom": 0, "magnetic_order": "none"}, "notes_on_the_results": {"notes": ["The field's k-mesh was a little too coarse. So the response is corrected by two thirds of the change that r²SCAN shows from that mesh to a converged one, since HSE06's electronic permittivity changed by about that share in our tests. Uncorrected, its mean is 4.18."]}, "run_times": {"this_property": ["HSE06 single point (18 atoms, 12 k-points): 31 s on 16 vCPUs (AMD EPYC).", "HSE06 DFPT permittivity and Born charges with their ground state (18 atoms, 12 k-points): 8.4 min on 16 vCPUs (Intel Xeon).", "r²SCAN DFPT permittivity and Born charges with their ground state (18 atoms, 12 k-points): 1.8 min on 4 vCPUs (Intel Xeon).", "r²SCAN DFPT permittivity and Born charges with their ground state (18 atoms, 40 k-points, 240-point k-mesh for the field's response in a reduced basis): 2.9 min on 16 vCPUs (AMD EPYC).", "Together these used 3.3 vCPU-hours."]}}